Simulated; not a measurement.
{"formula": "Fe2RhPt8", "space_group": "C2/m", "property": "magnetocrystalline anisotropy and orbital moments", "method": {"name": "r²SCAN with spin–orbit coupling, in the projected form, by second variation, summed by tetrahedra", "program": "dft", "known_error": "On 20 ferromagnetic metals in our tests, given their measured structures and orders, it had the measured easy direction for 16 and the anisotropy constant within a factor of two for 10, but another order can reverse its sign. r²SCAN has no unique form for spins that can tilt. On 60 random magnets with small cells, in the DFT code but with smearing, older PAW data and coarser k-meshes, the spin–orbit part in its multicollinear form, which we trust less, differed from the projected form's by a median of 21%, and had the other sign for 6. In the projected form, second variation came within 10% of self-consistent runs for 56 of the 58 of those that had both."}, "notes": ["The anisotropy field is 2K/M, the magnetic hardness is √(K/μ₀M²), and the bound on the energy product is for a coercivity as large as that field.", "With so heavy an element, second variation can be a third off a self-consistent result.", "The anisotropy is for 0 K, and includes the dipolar energy. We haven't tested the orbital moments against measurements.", "An element's sites are numbered as they come in the structure.", "The remaining notes are on the crystal's structure and ground state.", "r²SCAN puts the magnetic metals Cr, Fe and Co too low in energy beside many of their compounds, so one that has been made can seem unstable, most of all where that element is among its competing phases.", "The magnetic orders were compared without spin–orbit coupling, which is strong on Rh, and can change which is lowest.", "r²SCAN can give a metal moments that are too large, or that the real one lacks, and can choose the wrong order."], "structure": {"cell": {"a": 14.002, "b": 3.895, "c": 6.196, "beta": 106.33}, "sites": [["Fe", "4i", 0.2751, 0, 0.3535], ["Rh", "2a", 0, 0, 0], ["Pt", "4i", 0.0984, 0, 0.4567], ["Pt", "4i", 0.1814, 0, 0.9144], ["Pt", "4i", 0.3568, 0, 0.799], ["Pt", "4i", 0.4527, 0, 0.2715]], "relaxed_in": "r²SCAN", "starting_structure": "a calculated one from the Alexandria database"}, "values": {"anisotropy_constant_MJ_per_m3": 4.21, "anisotropy_energy_meV_per_magnetic_atom": 2.1, "easy_axis": "[0.60 0 1]", "hard_axis": "[1 0 −4]", "direction_is_clear_of_the_k_point_error": true, "anisotropy_field_T": 14, "magnetic_hardness_parameter": 3.15, "bound_on_the_energy_product_kJ_per_m3": 106, "spin_magnetisation_T": 0.73, "orbital_moments_μB": {"spins along [0.60 0 1]": {"Fe": 0.077, "Rh": 0.034, "Pt1": 0.07, "Pt2": 0.064, "Pt3": 0.068, "Pt4": 0.056}, "spins along b": {"Fe": 0.075, "Rh": 0.034, "Pt1": 0.076, "Pt2": 0.064, "Pt3": 0.084, "Pt4": 0.069}}}, "ground_state": {"method": "r²SCAN", "program": "dft", "energy_above_hull_meV_per_atom": 38, "magnetic_order": "ferromagnetic"}, "notes_on_the_results": {"notes": ["Spin–orbit coupling is added to the collinear state by second variation. In r²SCAN the spin moments within atomic spheres are Fe 3.48, Rh 0.75, Pt1 0.37, Pt2 0.34, Pt3 0.38, Pt4 0.29 μB. The magnetic atoms are taken to be those of Fe.", "The easiest direction is [0.60 0 1]. Spins along b cost 2.13 meV per magnetic atom more, and along [1 0 −4], the hardest, 2.36. The barrier between the first two is K = 4.21 MJ/m³, to within about 0.57 from the k-points and how they are summed.", "In meV per magnetic atom, the energy along b less that along [0.60 0 1] is made of +1.60 from spin–orbit coupling in second variation with smearing, +0.58 from removing the smearing and −0.05 from the dipolar fields between the atoms (without a sample's shape). Half the change in each element's spin–orbit energy is Fe −0.33, Rh −0.50, Pt +1.62. That splits what two elements cause together equally between them, and would add up to the first part if second order were exact. Here the shares add up to +0.80, which is far from it, so they are at best a rough guide to which element causes the anisotropy.", "Orbital moments are means over a site's atoms, projected on orthogonalised (Löwdin) atomic orbitals, in second variation, and positive where parallel to the atom's spin.", "The dipolar part is summed over the spin density of the run without spin–orbit coupling. It leaves out each atom's field on itself, taking an atom to be all the points that lie nearest to it.", "In its projected form, r²SCAN sees the spin density only along the direction that is being tested, so a tilt of the spins away from that direction has no exchange field.", "The finest k-mesh has 7,290 points. The directions' energies are summed on it by tetrahedra, which have no smearing but converge more slowly with the k-mesh. The density, the spin and orbital moments and the elements' shares have a Gaussian smearing of 0.1 eV. The PAW data and the cutoff, of 627 eV, are the defaults of the DFT code."]}, "run_times": {"this_property": ["r²SCAN single point (11 atoms, 270 k-points, spin-polarised): 46 s on 8 vCPUs (Intel Xeon).", "NumPy and SciPy, dipolar sum over the spin density: 4 s on 8 vCPUs (Intel Xeon).", "r²SCAN single point with force-theorem magnetic anisotropy, continued from the converged state, 2 runs (11 atoms, 270 k-points, spin-polarised): 7.3 min (2,160-point k-mesh for the non-self-consistent bands) and 19 min (7,290-point k-mesh for the non-self-consistent bands) on 8 vCPUs (Intel Xeon).", "Together these used 3.6 vCPU-hours."]}}